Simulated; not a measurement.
{"formula": "HfV5Mo6", "space_group": "Immm", "property": "Bader charges", "method": {"name": "r²SCAN, with Bader's analysis of the density", "program": "our DFT code", "known_error": "In our tests on over 100 crystals, our DFT code's and VASP's mean charges of an element differed by 0.01 e in the median, and by about 0.3 e at most, in perchlorates, where our DFT code's match a calculation with all the electrons."}, "notes": ["Sites are numbered by element in the order of the structure's list, and are given only where an element's atoms differ by 0.05 e or more.", "A Bader charge is not an oxidation state: in a salt it's usually smaller, and in an alloy it also counts how the atoms share the space.", "Our own script averages the atoms' charges, and gives any maximum of the density on a bond between two like atoms of a non-metal or metalloid to those atoms.", "Electrons between the atoms, as in an electride, count as an atom's unless the density has a maximum there.", "The values leave out spin–orbit coupling."], "values": {"mean_charges_e": {"Hf": 0.96, "V": 0.64, "Mo": -0.69}, "charges_of_unlike_sites_e": {"Mo1": -0.73, "Mo2": -0.67}, "mean_basin_volumes_Å3": {"Hf": 13.6, "V": 11.0, "Mo": 18.3}}, "structure": {"cell": {"a": 4.398, "b": 6.212, "c": 13.086}, "sites": [["Hf", "2a", 0, 0, 0], ["V", "2d", 0.5, 0, 0.5], ["V", "4i", 0, 0, 0.3328], ["V", "4j", 0.5, 0, 0.1687], ["Mo", "4h", 0, 0.2386, 0.5], ["Mo", "8l", 0, 0.2557, 0.1714]], "relaxed_in": "r²SCAN", "starting_structure": "a calculated one from the Alexandria database"}, "ground_state": {"method": "r²SCAN", "program": "our DFT code", "energy_above_hull_meV_per_atom": 86, "magnetic_order": "none"}, "run_times": {"this_property": ["Our DFT code, r²SCAN single point with Bader charges (12 atoms, 480 k-points): 90 s on 4 vCPUs (Intel Xeon)."]}}